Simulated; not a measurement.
{"formula": "ZnO", "space_group": "P6_3mc", "property": "a dopant's or impurity's charge states, levels and formation energy", "of": {"defect": "K on Zn's site"}, "series": ["Guests on Zn's site in ZnO (P6_3mc)", "K on Zn's site in different crystals"], "results": {"r²SCAN": {"method": {"name": "r²SCAN supercell at one k-point, searched from several starting structures in PBEsol, corrected for its size, and set against HSE06's band edges, with the energies of the states that are stable or nearly so from a larger supercell of 140 atoms", "program": "VASP 6.6.1 for the supercells and the alignment of the band edges, and our DFT code for the host's permittivities, gap in HSE06 and competing phases, with our own scripts for the search, the relaxations and the size correction", "known_error": "As it's run here, 23 levels of single acceptors were 0.20 eV from measured ones on average, or 48% of their mean depth, and mostly too deep. It gave no value for 1 more, which may be the harder ones. The tests of the method as it's run here weren't blind: the calculation, and our rules for which values count, were refined after results on those cases had been seen, though nothing was fitted to them. With earlier builds and no larger supercell, a blind test missed our pass mark on 15 acceptors, whose depths were 0.20 eV from measured ones on average (75% of the mean depth), and mostly too large. Localised holes have come out as much as 0.8 eV too deep, which for Zn in Ga₂O₃ was 108% of the measured depth. Formation energies were checked only for 8 interstitial 3d metals in Si, and were 0.43 eV (16%) from measured ones on average, and mostly too low.", "formation_energies": "They are VASP's, all raised by 0.01 eV, which is our DFT code's difference from it on single points at a charge of −1, each with its own elements. That is because VASP's PAW files here are lighter."}, "values": {"host_band_gap_in_HSE06_eV": 2.54, "stable_charges": [0, -1], "further_charges_may_be_stable": true, "transition_levels": [{"charges": "0/-1", "rests_on": "the carrier's orbital in the distorted cell without it, which avoids self-interaction", "above_valence_band_eV": 0.58, "below_conduction_band_eV": 1.97, "kind": "hole localised at the defect"}], "formation_energy_with_fermi_level_at_valence_band_top_eV": {"+1": 3.66, "0": 2.7, "-1": 3.28}, "formation_energy_with_fermi_level_in_mid_gap_eV": 2.01, "growth_for_these_energies": {"favours_the_defect": "most", "chemical_potentials_from_elements_at_0_K_eV": {"K": -1.68, "Zn": -2.18}, "in_equilibrium_with": ["O₂ gas at 1000 K and 1 bar", "solid K₂Zn₃O₄ from the Materials Project"]}, "unpaired_electrons": {"0": 1, "-1": 0}}, "bader_charges": {"method": "Bader's partition of r²SCAN's density in our DFT code, on VASP's structures and spins, in units of e. They are usually much smaller than formal charges.", "by_the_cell's_charge": {"−1": {"guest": 0.77, "atom_that_it_replaces": 1.29, "nearest_neighbours": [{"element": "O", "count": 4, "mean_charge": -1.31, "in_the_perfect_crystal": -1.29}]}}}, "second_code": {"method": "Our DFT code repeated the stable states in r²SCAN as single points on VASP's structures and spins, with its own PAW files and its own energies of the elements. It then searched each for a lower electronic state, with the spin free and the atoms held. The structures, the band edges, any change in a larger supercell and any hydrogen-like estimate are taken from the first calculation, so those aren't checked. For a localised carrier only the closed shell at its structure was repeated, since its energy is taken from that.", "levels_above_valence_band": {"(0/−1)": {"VASP_eV": 0.58, "dft_eV": 0.57, "difference_as_percent_of_the_gap": -0.2}}, "formation_energy_from_the_elements_in_mid_gap": {"VASP_eV": 2.5, "dft_eV": 2.51, "difference_as_percent": 0.5}, "search_by_charge": {"−1": "It found no state more than 0.05 eV lower."}}}, "HSE06": {"method": {"name": "HSE06 supercell at one k-point, with the atoms relaxed from where r²SCAN left them after a search in PBEsol, and corrected for its size, with r²SCAN's changes of energy in a larger supercell of 140 atoms", "program": "Our DFT code, after the semilocal runs in VASP 6.6.1, with our own scripts for the search, the relaxations and the size correction", "known_error": "As it's run here, 22 levels of single acceptors were 0.12 eV from measured ones on average, or 29% of their mean depth. It gave no value for 2 more, which may be the harder ones. The tests of the method as it's run here weren't blind: the calculation, and our rules for which values count, were refined after results on those cases had been seen, though nothing was fitted to them. It usually binds a localised hole less deeply than the study in r²SCAN does."}, "values": {"host_band_gap_eV": 2.54, "stable_charges": [0, -1], "further_charges_may_be_stable": true, "transition_levels": [{"charges": "0/-1", "above_valence_band_eV": 0.28, "below_conduction_band_eV": 2.27}], "capture_of_a_carrier": {"charge_before": 0, "captures": "electron", "zero_phonon_line_eV": 2.27, "relaxation_energy_eV": 0.76, "mean_phonon_energy_meV": 48, "huang_rhys_factor": 15.6, "classical_barrier_to_nonradiative_capture_eV": 0.75, "emission_peak_if_radiative_eV": 1.51, "emission_width_at_300_K_eV": 0.53}}}, "DD-RSH-CAM": {"method": {"name": "DD-RSH-CAM supercell at one k-point, with the atoms relaxed from where r²SCAN left them after a search in PBEsol, and from its own state with a further hole, and corrected for its size, with r²SCAN's changes of energy in a larger supercell of 140 atoms", "program": "Our DFT code, after the semilocal runs in VASP 6.6.1, with our own scripts for the search, the relaxations and the size correction", "known_error": "As it's run here, 20 levels of single acceptors were 0.53 eV from measured ones on average, or 122% of their mean depth, and mostly too deep. We count that as a miss. It gave no value for 4 more, which may be the harder ones. The tests of the method as it's run here weren't blind: the calculation, and our rules for which values count, were refined after results on those cases had been seen, though nothing was fitted to them. Localised holes have come out over 1 eV too deep, which for Li in MgO is over 150% of the measured depth."}, "values": {"host_band_gap_eV": 3.94, "stable_charges": [1, 0, -1], "further_charges_may_be_stable": true, "transition_levels": [{"charges": "+1/0", "above_valence_band_eV": 1.23, "below_conduction_band_eV": 2.71}, {"charges": "0/-1", "above_valence_band_eV": 1.55, "below_conduction_band_eV": 2.39}], "capture_of_a_carrier": {"charge_before": 0, "captures": "electron", "zero_phonon_line_eV": 2.39, "relaxation_energy_eV": 1.15, "mean_phonon_energy_meV": 43, "huang_rhys_factor": 26.6, "classical_barrier_to_nonradiative_capture_eV": 0.34, "emission_peak_if_radiative_eV": 1.24, "emission_width_at_300_K_eV": 0.63}}}}, "agreement": "The functionals r²SCAN, HSE06 and DD-RSH-CAM agree that this defect can turn negative (an acceptor level), but not on whether it can also turn positive (a donor level): in r²SCAN and HSE06 it is stable at a charge of 0 and −1; in DD-RSH-CAM at +1, 0 and −1. A level counts here however deep it is, and needn't dope the crystal. Further charges may be stable in each. The one level that can be compared is (0/−1): r²SCAN, HSE06 and DD-RSH-CAM put it 23%, 11% and 39% of the way up their gaps, and differ by 28% of the gap. These results aren't independent: the hybrids start from r²SCAN's structures and spins, from each other's, or from their own with a further hole, and try no other charge, and r²SCAN takes HSE06's band edges. At a charge of +1 the two hybrids ended in different structures. Each tried the other's only where its notes say so, and no value of r²SCAN's comes from either. At a charge of +1 their spins differ, with a net moment of 0 μB in r²SCAN, 0 μB in HSE06 and 2 μB in DD-RSH-CAM.", "formation_energy_from_the_elements_in_mid_gap": {"about": "The guest comes from its element at 0 K, and any atom that it replaces returns to its own, so no compound limits their chemical potentials. The Fermi level is in the middle of HSE06's gap, and each method has its own lowest charge there. The elements have r²SCAN's structures and magnetic orders in each method, but for weak moments and moves worth under 0.05 eV, and any change that r²SCAN found in a larger supercell is added in each, unless the notes on HSE06 say otherwise. Unless it's noted otherwise, the r²SCAN and rev-vdW-DF2 values are VASP's, shifted by our DFT code's difference from it on single points in r²SCAN. The HSE06 value comes from the same code and supercells as its levels, with no dispersion forces. The rev-vdW-DF2 value comes from single points in VASP on r²SCAN's structures and spins, at each charge within 0.5 eV of the lowest in r²SCAN. HSE06's and rev-vdW-DF2's formation energies haven't been checked against measurements.", "r²SCAN": {"program": "VASP, shifted towards our DFT code", "charge": -1, "energy_eV": 2.51}, "HSE06": {"program": "our DFT code", "charge": -1, "energy_eV": 2.88, "by_charge_with_fermi_level_at_valence_band_top_eV": {"0": 3.88, "−1": 4.16}}, "rev-vdW-DF2": {"program": "VASP, shifted towards our DFT code", "charge": -1, "energy_eV": 2.42}, "agreement": {"on_the_sign": "they agree", "spread_eV": 0.46, "spread_as_percent_of_the_mean_size": 18}}, "explaining_quantities": {"about": "These are for the first supercell, and the charges that came out stable, except those whose energy is only an estimate. Each functional relaxes from the last one's structure, and stops once it's predicted to gain under 8 meV more (16 in r²SCAN, after its first step), so distances may be a few hundredths of an Å off its own minimum, or still the last one's. One k-point can split bonds that should be equal, by as much as 6% for a soft centre in a narrow gap, and so a splitting of that size doesn't show a real distortion. A guest's move off its site may be false too. Orbitals are Kohn–Sham ones at the supercell's one k-point, which misses the band edges, and count from that functional's own valence-band top with no correction for the cell's charge, so they aren't transition levels. The nearest atoms needn't all be bonded.", "host_band_edges_on_r²SCAN's_structure_with_the_mean_potentials_aligned": {"r²SCAN": {"valence_band_top_eV": 0.0, "conduction_band_bottom_eV": 1.23}, "HSE06": {"valence_band_top_eV": -0.91, "conduction_band_bottom_eV": 1.63}}, "host_static_permittivity_in_r²SCAN_principal_values": [8.8, 8.8, 9.7], "r²SCAN": {"moments_and_shares": "within VASP's atomic spheres", "nearest_atoms_of_the_replaced_atom_Å": {"O": [1.97, 1.97, 1.97, 1.98]}, "by_charge": {"0": {"nearest_atoms_Å": {"O": [2.4, 2.4, 2.4, 2.43]}, "guest_off_its_site_Å": 0.13, "largest_move_of_a_host_atom_Å": 0.55, "percent_of_the_trapped_carrier_on_the_guest": 3}, "-1": {"no_atom_moved_in_this_functional": true, "nearest_atoms_Å": {"O": [2.38, 2.38, 2.39, 2.44]}, "guest_off_its_site_Å": 0.18, "largest_move_of_a_host_atom_Å": 0.64, "the_cell's_moment_μB": 0, "highest_filled_orbital": {"eV": 0.09, "percent_on_the_guest": 2}, "lowest_empty_orbital": {"eV": 2.26, "percent_on_the_guest": 1}}}}, "HSE06": {"moments_and_shares": "Hirshfeld's and Voronoi's, in our DFT code", "nearest_atoms_of_the_replaced_atom_Å": {"O": [1.97, 1.97, 1.97, 1.98]}, "by_charge": {"0": {"nearest_atoms_Å": {"O": [2.38, 2.38, 2.39, 2.43]}, "guest_off_its_site_Å": 0.14, "largest_move_of_a_host_atom_Å": 0.51, "the_cell's_moment_μB": 1, "moment_on_the_guest_μB": 0.03, "highest_filled_orbital": {"eV": -0.08, "percent_on_the_guest": 1}, "lowest_empty_orbital": {"eV": 0.86, "percent_on_the_guest": 4}}, "-1": {"nearest_atoms_Å": {"O": [2.37, 2.37, 2.38, 2.43]}, "guest_off_its_site_Å": 0.17, "largest_move_of_a_host_atom_Å": 0.63, "the_cell's_moment_μB": 0, "highest_filled_orbital": {"eV": 0.09, "percent_on_the_guest": 2}, "lowest_empty_orbital": {"eV": 3.55, "percent_on_the_guest": 1}}}}, "DD-RSH-CAM": {"moments_and_shares": "Hirshfeld's and Voronoi's, in our DFT code", "nearest_atoms_of_the_replaced_atom_Å": {"O": [1.97, 1.97, 1.97, 1.98]}, "by_charge": {"+1": {"nearest_atoms_Å": {"O": [2.35, 2.38, 2.41, 2.42]}, "guest_off_its_site_Å": 0.15, "largest_move_of_a_host_atom_Å": 0.5, "the_cell's_moment_μB": 2, "moment_on_the_guest_μB": 0.07, "highest_filled_orbital": {"eV": -0.14, "percent_on_the_guest": 0}, "lowest_empty_orbital": {"eV": 3.08, "percent_on_the_guest": 6}}, "0": {"nearest_atoms_Å": {"O": [2.35, 2.36, 2.36, 2.43]}, "guest_off_its_site_Å": 0.18, "largest_move_of_a_host_atom_Å": 0.52, "the_cell's_moment_μB": 1, "moment_on_the_guest_μB": 0.04, "highest_filled_orbital": {"eV": -0.04, "percent_on_the_guest": 2}, "lowest_empty_orbital": {"eV": 3.42, "percent_on_the_guest": 6}}, "-1": {"nearest_atoms_Å": {"O": [2.36, 2.36, 2.37, 2.43]}, "guest_off_its_site_Å": 0.17, "largest_move_of_a_host_atom_Å": 0.62, "the_cell's_moment_μB": 0, "highest_filled_orbital": {"eV": 0.13, "percent_on_the_guest": 2}, "lowest_empty_orbital": {"eV": 4.97, "percent_on_the_guest": 1}}}}}, "structure": {"host": {"relaxed_in": "r²SCAN", "relaxed_by": "our DFT code", "cell": {"a": 3.235, "c": 5.212}, "sites": [["Zn", "2b", "1/3", "2/3", 0], ["O", "2b", "1/3", "2/3", 0.3796]], "starting_structure": "a measured one from the Crystallography Open Database"}, "defect_in_r²SCAN": {"supercell_vectors_Å": [[9.706, 0.0, 0.0], [4.853, 8.406, 0.0], [0.0, 0.0, 10.423]], "the_16_nearest_atoms_from_the_guest_by_charge_Å": {"0": [["O", -1.94, -1.09, -0.9], ["O", 1.98, -1.03, -0.88], ["O", 0.07, 2.23, -0.88], ["O", 0.05, 0.05, 2.43], ["Zn", -1.61, -0.9, 2.63], ["Zn", -1.6, -2.8, -0.09], ["Zn", 1.7, -2.75, -0.09], ["Zn", 1.71, -0.9, 2.61], ["Zn", -3.25, 0.06, -0.09], ["Zn", 0.05, 1.96, 2.6], ["Zn", -1.55, 2.87, -0.1], ["Zn", 3.31, 0.06, -0.09], ["Zn", 1.68, 2.86, -0.1], ["O", 0.03, 0.03, -3.33], ["Zn", -1.61, -0.9, -2.82], ["Zn", 1.69, -0.89, -2.78]], "-1": [["O", -1.88, -1.09, -0.96], ["O", 1.88, -1.1, -0.97], ["O", -0.01, 2.19, -0.97], ["O", -0.03, -0.02, 2.44], ["Zn", -0.03, 1.91, 2.55], ["Zn", 1.64, -0.98, 2.55], ["Zn", -1.7, -0.98, 2.55], ["Zn", 3.24, -0.02, -0.19], ["Zn", 1.6, 2.81, -0.19], ["Zn", 1.62, -2.81, -0.18], ["Zn", -1.62, 2.81, -0.18], ["Zn", -3.25, -0.02, -0.19], ["Zn", -1.64, -2.8, -0.18], ["Zn", -0.03, 1.86, -2.85], ["Zn", 1.59, -0.96, -2.86], ["Zn", -1.65, -0.96, -2.86]]}}}, "notes": {"on all the methods": ["Charges from +1 to −1 were calculated, in a supercell of 72 atoms whose images lie 9.7 Å apart. There, at one mean-value k-point, away from Γ, VASP relaxed 17 defect structures with PBEsol, and then, with r²SCAN, the best at each charge that the defect held. A relaxation stops, often at its first step in the second functional, once it is predicted to gain under 4 meV more in the first or 8 meV in the second (16 after its first step), and that gain is counted. One that runs out of steps may have up to 50 meV left. The size correction (after Kumagai and Oba) uses a static permittivity of 8.8 to 9.7 by axis. Of the structures in PBEsol, 4 began from random distortions, at a charge of −1. Where PBEsol left other forms near the best there, the lowest few were relaxed in r²SCAN too. Last, two in PBEsol began from the best structure of a nearby charge. That stage found no clearly lower state that is counted.", "Only the nearest neighbours are listed, so longer bonds may be left out.", "Every value leaves out spin–orbit coupling, which in r²SCAN narrows the host's gap by 0.02 eV (2%).", "The host was relaxed with its symmetry kept. On a coarser k-mesh that both codes took, VASP's gap with the supercell's PAW files differs from our DFT code's in HSE06 by −0.058 eV (−2.3%), and in DD-RSH-CAM by −0.083 eV (−2.1%). The conduction-band bottom is set by our DFT code's gap, so depths below it from VASP's cells would change by as much against VASP's own.", "DD-RSH-CAM's share of exact exchange comes from the electronic permittivity in r²SCAN, and wasn't made self-consistent. Fitted to the screening in the random-phase approximation on r²SCAN's bands, its inverse range is 1.40 Å⁻¹.", "The search can still miss a lower structure. In 91 settled defects of a random sample, twelve further random starting structures at each charge that they held lowered the least energy at some Fermi level by over 0.1 eV in 11, in r²SCAN's first supercell. The median of those falls was 0.4 eV (17% of the gap), and the largest 1.9 eV. Counting unstable charges too, 27 of 424 states fell by over 0.1 eV. This record's values include no such further random structures.", "To scale any error here, 0.1 eV is 3.9% of this crystal's gap in HSE06. The tests and other runs of ours that the methods' notes cite mostly used earlier builds of the programs."], "on r²SCAN": ["Aligned by the mean electrostatic potential, HSE06's valence-band top lies 0.92 eV below r²SCAN's, and its conduction-band bottom 0.40 eV above r²SCAN's, whose gap is 1.23 eV with the supercell's settings. Unless it is said below, a deep level stays put while those edges move, so its depth changes by that edge's shift.", "With r²SCAN, VASP also relaxed the states that are stable or nearly so in a larger supercell, of 140 atoms whose images lie 12.4 Å apart, and corrected them likewise. That changed their energies by +0.02 eV at 0 with the hole trapped and −0.22 eV at −1. The results include those changes, while the structures are the first cell's. Any other charge takes the change of the nearest one that was repeated without a trapped carrier. Counting from the valence-band top, the first cell alone gave (0/−1) at 0.83 eV. A still larger cell might move (0/−1) and the formation energy by up to as much again, either way.", "At the level (0/−1) the hole is localised on a single O (one with 1 K and 3 Zn neighbours). Its energy is taken from the orbital that it empties, in the distorted cell with that orbital filled, since r²SCAN would spread it out, and moves with the valence-band top from r²SCAN to HSE06. It isn't known whether the defect can turn positive, since no starting structure put a second hole into the first one's distortion.", "At a charge of −1, it has 4 O at 2.38 to 2.44 Å, where Zn had 4 O at 1.97 Å. At a charge of 0 the defect has the localised hole. 34% of its orbital is on one O, with 24% in all on three more O nearby. The first O's 3 bonds to Zn, of 1.90 Å, lengthen by between 0.02 and 0.05 Å, and its bond to K, of 2.38 Å, lengthens by 0.02 Å.", "The following capture's numbers are only for information, and aren't settled, since the carrier is loosely trapped, and in an earlier test in GaN such a one's emission came out 0.8 eV too low, or 23% of its gap. At a charge of 0 the defect can capture an electron from the conduction-band bottom, which frees 1.96 eV. The atoms then move, by 1.7 amu^½ Å in mass-weighted distance, and give 0.46 eV to phonons, so the emission peaks at 1.50 eV. That relaxation includes its change of +0.07 eV from the first supercell to the larger one in r²SCAN, since that cell changed the two charges' energies unequally. Of the first supercell's 0.39 eV, 0.25 eV is the correction for the cell's size, mostly for the ions' polarisation beyond it. The motion and its forces are only those within the cell. By the forces that set off that motion, the phonons' mean energy is 52 meV, and so the Huang–Rhys factor is 8.9. That makes the band 0.37 eV wide at half its height in the cold, and 0.42 eV at 300 K. The two states' parabolas cross 1.2 eV up, which is the classical barrier to capture without light. Any error in HSE06's gap passes into these energies.", "O₂ is taken as no richer than at 1000 K and 1 bar, and all else is at 0 K.", "The supercell's shape and volume were held, and the strain around this K reaches its images, so the formation energies may be too high or too low.", "In GaN, two holes that spread as far over their neighbours as this one still came out about 0.2 eV too deep, or 6% of its gap, in the larger supercell. HSE06 often makes so wide a gap too narrow, by a few tenths of an eV or, in the widest, by over 2 eV, so levels may lie further from one edge or both than is given, and one just inside the true gap may be missed. The edges' error also passes into the formation energies of charged states, and of those with a shallow or localised carrier.", "The chemical potentials rest on energies at 0 K in r²SCAN, by our DFT code, of the elements, the host and any competing phases, each relaxed within its symmetry and searched for lower magnetic states in small cells. Those phases were picked from lists of known and predicted crystals by earlier calculations and learned potentials' estimates, so one may have been missed. Unmeasured cells that seem to be only the host with a little of the guest weren't counted."], "on HSE06": ["Our DFT code then relaxed the perfect cell and four of the defect's structures in HSE06, on the same lattice. The perfect cell's atoms moved by up to 0.01 Å, which gained 0.00 eV, and the defect's structures were given the same moves beforehand. The valence-band top and the gap of 2.54 eV are HSE06's by our DFT code for the crystal's own cell, whose atoms were relaxed likewise, but on a k-mesh and with its symmetry kept. That hardly changed the gap.", "At each structure's end our DFT code searched for a lower electronic state, with the net spin free. The atoms were held in that search, so it can miss a state that is lower only once they have moved. For the states that count it found none more than 0.03 eV lower.", "With r²SCAN, VASP also relaxed the states that are stable or nearly so in a larger supercell, of 140 atoms whose images lie 12.4 Å apart, and corrected them likewise. That changed their energies by +0.02 eV at 0 and −0.22 eV at −1. HSE06 wasn't run in that cell, and its energies at those charges are given the same changes. A still larger cell might move a level by up to as much again, either way. Any other charge takes the change of the nearest one that was repeated without a trapped carrier. Where its own hole is spread and not trapped, that state takes the change of the one without it.", "As the Fermi level rises through the gap, the defect's charge goes from 0 to −1. (0/−1) lies 0.28 eV above the valence-band top and 2.27 eV below the conduction-band bottom. No positive state was found to be stable in the gap (but no starting structure put a second hole into the first one's distortion).", "Counting from the valence-band top, the study from r²SCAN's energies, in the same gap, has (0/−1) at 0.58 eV. That study's energy at a charge of 0 isn't plain r²SCAN's, whose self-interaction tends to spread a carrier. The trapped hole's energy is taken from its orbital, as calculated in the same structure without that carrier.", "At a charge of −1, it has 4 O at 2.37 to 2.43 Å, where Zn had 4 O at 1.97 Å. At a charge of 0, with one unpaired electron and 64% of the atoms' spin on one O, it has 4 O at 2.38 to 2.43 Å, where Zn had 4 O at 1.97 Å.", "At a charge of +1 it can rearrange, but the best such structure that was found misses being stable by 0.47 eV where it comes nearest: it has 4 O at 2.35 to 2.45 Å and 1 Zn at 2.84 Å, where Zn had 4 O at 1.97 Å, and lies 0.8 Å off the site, and 2 O atoms have moved 0.9 to 1.1 Å off their sites, and two O have formed a bond of 1.47 Å.", "The defect's own relaxation in HSE06 gained 0.06 eV at +1, 0.10 eV at 0 and 0.01 eV at −1. With self-interaction taken out, the study in r²SCAN traps a hole 0.58 eV from the valence-band top, at a charge of 0. Methods can differ by half an eV or more on such a carrier, even on one structure.", "At a charge of 0 the defect can capture an electron from the conduction-band bottom, which frees 2.27 eV. The atoms then move, by 2.7 amu^½ Å in mass-weighted distance, and give 0.76 eV to phonons, so the emission peaks at 1.51 eV. That relaxation includes its change of +0.07 eV from the first supercell to the larger one in r²SCAN, since that cell changed the two charges' energies unequally. Of the first supercell's 0.69 eV, 0.23 eV is the correction for the cell's size, mostly for the ions' polarisation beyond it. The motion and its forces are only those within the cell. By the forces that set off that motion, the phonons' mean energy is 48 meV, and so the Huang–Rhys factor is 16. That makes the band 0.45 eV wide at half its height in the cold, and 0.53 eV at 300 K. The two states' parabolas cross 0.75 eV up, which is the classical barrier to capture without light. Any error in HSE06's gap passes into these energies. Stiff modes rule the phonons' mean energy, so the Huang–Rhys factor is a lower bound. This hybrid's light, as it's calculated here, wasn't checked against measurement.", "HSE06 often makes so wide a gap too narrow, by a few tenths of an eV or, in the widest, by over 2 eV, so levels may lie further from one edge or both than is given, and one just inside the true gap may be missed.", "The search can miss holes that are trapped on separate anions, and the hybrid was given a further start for them only where its notes say so, on one choice of atoms. So a state with several holes may lie lower than any here, by some tenths of an eV or more, which would move or add levels on the valence band's side."], "on DD-RSH-CAM": ["Our DFT code then relaxed the perfect cell and five of the defect's structures in DD-RSH-CAM, on the same lattice. The perfect cell's atoms moved by up to 0.01 Å, which gained 0.01 eV, and the defect's structures were given the same moves beforehand. The valence-band top and the gap of 3.94 eV are DD-RSH-CAM's by our DFT code for the crystal's own cell, whose atoms were relaxed likewise, but on a k-mesh and with its symmetry kept. That hardly changed the gap. DD-RSH-CAM's share of exact exchange falls from 100% at short range to 23% at long range, which is the inverse of the crystal's electronic permittivity, and is half way between at 0.3 Å.", "At each structure's end our DFT code searched for a lower electronic state, with the net spin free. The atoms were held in that search, so it can miss a state that is lower only once they have moved. For the states that count it found none more than 0.03 eV lower.", "At a charge of +1 the defect was also relaxed from this hybrid's state at a charge of 0, with a further hole put on another O nearby, which gave the state that counts, whose gain on relaxing is from there. It takes the larger supercell's change at 0, whatever is said of its own charge.", "With r²SCAN, VASP also relaxed the states that are stable or nearly so in a larger supercell, of 140 atoms whose images lie 12.4 Å apart, and corrected them likewise. That changed their energies by +0.02 eV at 0 and −0.22 eV at −1. DD-RSH-CAM wasn't run in that cell, and its energies at those charges are given the same changes. A still larger cell might move a level by up to as much again, either way. Any other charge takes the change of the nearest one that was repeated without a trapped carrier. Where its own hole is spread and not trapped, that state takes the change of the one without it.", "As the Fermi level rises through the gap, the defect's charge goes from +1 to 0, then −1. (+1/0) lies 1.23 eV above the valence-band top and 2.71 eV below the conduction-band bottom. (0/−1) lies 1.55 eV above the valence-band top and 2.39 eV below the conduction-band bottom.", "Counting from the valence-band top, the study from r²SCAN's energies, in HSE06's gap of 2.5 eV, has (0/−1) at 0.58 eV. That puts (0/−1) 1.96 eV below HSE06's conduction-band bottom. That study's energy at a charge of 0 isn't plain r²SCAN's, whose self-interaction tends to spread a carrier. The trapped hole's energy is taken from its orbital, as calculated in the same structure without that carrier.", "At a charge of −1, it has 4 O at 2.36 to 2.43 Å, where Zn had 4 O at 1.97 Å. At a charge of 0, with one unpaired electron and 87% of the atoms' spin on one O, it has 4 O at 2.35 to 2.43 Å, where Zn had 4 O at 1.97 Å. At a charge of +1, with two unpaired electrons and 88% of the atoms' spin on two O, it has 4 O at 2.35 to 2.42 Å, where Zn had 4 O at 1.97 Å.", "The defect's own relaxation in DD-RSH-CAM gained 0.34 eV at +1, 0.33 eV at 0 and 0.02 eV at −1. With self-interaction taken out, the study in r²SCAN traps a hole 0.58 eV from the valence-band top, at a charge of 0. Methods can differ by half an eV or more on such a carrier, even on one structure.", "At a charge of 0 the defect can capture an electron from the conduction-band bottom, which frees 2.39 eV. The atoms then move, by 3.4 amu^½ Å in mass-weighted distance, and give 1.15 eV to phonons, so the emission peaks at 1.24 eV. That relaxation includes its change of +0.07 eV from the first supercell to the larger one in r²SCAN, since that cell changed the two charges' energies unequally. Of the first supercell's 1.08 eV, 0.25 eV is the correction for the cell's size, mostly for the ions' polarisation beyond it. The motion and its forces are only those within the cell. By the forces that set off that motion, the phonons' mean energy is 43 meV, and so the Huang–Rhys factor is 27. That makes the band 0.52 eV wide at half its height in the cold, and 0.63 eV at 300 K. The two states' parabolas cross 0.34 eV up, which is the classical barrier to capture without light. Any error in DD-RSH-CAM's gap passes into these energies. Stiff modes rule the phonons' mean energy, so the Huang–Rhys factor is a lower bound. This hybrid's light, as it's calculated here, wasn't checked against measurement.", "In our tests on oxides of Zn, Cd or main-group metals, DD-RSH-CAM's gap was usually wider than the measured one, in nine of them by 0.7 eV on average. So this gap may be too wide, and levels may lie nearer one edge or both than is given.", "The search can miss holes that are trapped on separate anions, and the hybrid was given a further start for them only where its notes say so, on one choice of atoms. So a state with several holes may lie lower than any here, by some tenths of an eV or more, which would move or add levels on the valence band's side.", "A further hole began with its spin parallel to the others. "]}, "run_times": ["HSE06 single point, with a search for lower states, in our DFT code (72 atoms): 217 s on 8 vCPUs (AMD EPYC).", "HSE06 relaxation, with a search for lower states, in our DFT code (72 atoms): 137 s on 8 vCPUs (AMD EPYC).", "HSE06 band edges of the host in our DFT code (4 atoms): 7 s on 16 vCPUs (AMD EPYC).", "HSE06 relaxation of the host's own cell in our DFT code (4 atoms): 24 s on 8 vCPUs (Intel Xeon).", "HSE06 band edges of the host in our DFT code (4 atoms): 31 s on 8 vCPUs (Intel Xeon).", "HSE06 relaxation, with a search for lower states, in our DFT code, 4 runs (72 atoms): 14 to 25 s each on one H200.", "DD-RSH-CAM single point, with a search for lower states, in our DFT code (72 atoms): 311 s on 8 vCPUs (AMD EPYC).", "DD-RSH-CAM relaxation, with a search for lower states, in our DFT code, 2 runs (72 atoms): 222 to 2,201 s each on 8 vCPUs (AMD EPYC).", "DD-RSH-CAM band edges of the host in our DFT code (4 atoms): 9 s on 16 vCPUs (AMD EPYC).", "DD-RSH-CAM relaxation of the host's own cell in our DFT code (4 atoms): 46 s on 8 vCPUs (Intel Xeon).", "DD-RSH-CAM band edges of the host in our DFT code (4 atoms): 44 s on 8 vCPUs (Intel Xeon).", "DD-RSH-CAM relaxation, with a search for lower states, in our DFT code, 4 runs (72 atoms): 20 to 35 s each on one H200.", "HSE06 single point, with a search for lower states, in our DFT code (72 atoms): 14 s on one H100.", "DD-RSH-CAM single point, with a search for lower states, in our DFT code (72 atoms): 11 s on one H200.", "HSE06 single point of a reference in our DFT code, 2 runs (1 to 2 atoms): 16 to 28 s each on 8 vCPUs (AMD EPYC).", "r²SCAN single point, with a search for lower states, in our DFT code, 3 runs (72 atoms): 30 to 62 s each on 8 vCPUs (AMD EPYC, Intel Xeon).", "r²SCAN single point of a reference in our DFT code, 2 runs (1 to 2 atoms): 4 to 6 s each on 8 vCPUs (AMD EPYC)."]}